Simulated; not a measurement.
{"formula": "CsAuCl3", "space_group": "I4/mmm", "property": "the gap in a hybrid made for molecules, with unscreened exchange at long range", "method": {"name": "a long-range corrected hybrid, starting from the crystal as relaxed in r²SCAN+rVV10", "program": "dft", "settings": {"hybrid": "CAM-B3LYP"}, "run_in": "CAM-B3LYP", "as_run": ["The DFT code calculated the crystal as relaxed in r²SCAN+rVV10, with no atom moved, in CAM-B3LYP, which has 19% exact exchange at short range and 65% at long range, with parameters fitted to molecules."], "in_general": "CAM-B3LYP (Yanai et al., 2004) and LC-ωPBE (Vydrov and Scuseria, 2006) lack a crystal's screening. Spin–orbit coupling and zero-point motion are left out. Allowing for those, in our tests CAM-B3LYP's gaps were 1 to 3 eV too wide in semiconductors and main-group oxides, and LC-ωPBE's 4 to 5, reaching 5 and 7 with partly filled d shells. CAM-B3LYP was within about 1 eV in alkali halides and alkaline-earth fluorides. The DFT code gives the levels and the moments. Our own scripts find the band edges, taking levels between the k-mesh's points from a like hybrid of shorter range."}, "notes": ["The DFT code calculated the crystal as relaxed in r²SCAN+rVV10, with no atom moved, in CAM-B3LYP, which has 19% exact exchange at short range and 65% at long range, with parameters fitted to molecules."], "values": {"band_gap_by_CAM-B3LYP_in_eV": 3.26}, "structure": {"cell": {"a": 7.342, "c": 10.799}, "sites": [["Cs", "4d", 0, 0.5, 0.25], ["Au", "2a", 0, 0, 0], ["Au", "2b", 0, 0, 0.5], ["Cl", "4e", 0, 0, 0.2143], ["Cl", "8h", 0.2744, 0.2744, 0]], "relaxed_in": "r²SCAN+rVV10", "starting_structure": "a measured one from the Crystallography Open Database"}, "notes_on_the_results": {"notes": ["Band gap (CAM-B3LYP): 3.26 eV, indirect, from a point near k = (0.4, 0, 0) to a point near k = (0.5, 0, 0). At their nearest, the two edges' k-points lie 0.09 Å⁻¹ apart. The least direct gap is 3.30 eV, at a point near k = (0.47, 0, 0). r²SCAN+rVV10's own gap is 0.55 eV, and its least direct gap is 0.60 eV. Here k is in the reciprocal axes of the conventional cell."]}, "run_times": {"this_calculation": ["CAM-B3LYP single point (10 atoms, 75 k-points): 51 s on 16 vCPUs (Intel Xeon).", "The DFT code, double-range-separated hybrid single point with band energies (10 atoms, 75 k-points, bands at 3 k-points): 2.3 min on 16 vCPUs (Intel Xeon).", "Together these used 50 vCPU-minutes."]}}